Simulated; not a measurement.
{"series": "The resistivity of foreign atoms between the sites of PtAl", "what_changes": "the foreign element", "about": "These values are gathered from the members' own records, and the series may have further members that aren't given here. A pair of members is compared in the methods that have both. The methods disagree on it if two put it in opposite orders, each by more than any stated margin, and it's otherwise too close to tell if one is within that margin. Signs are counted likewise. A percentage is null where the mean size is within the margin. Agreement between methods doesn't show that they're right.", "quantities": [{"quantity": "the added resistivity in the dilute limit, in µΩ·cm per at.%, as a mean over directions", "methods_and_checks": ["The cold residual resistivity of a lone relaxed defect, by plane-wave PAW DFT, with no spin–orbit coupling. This method passed its lab check on elemental metals. The main method differed from the measured residual resistivities of 67 solutes and vacancies, in 12 elemental metals, by 30% on average, where our limit for passing is 35%. The 6 vacancies were off by a factor of 1.6 on average (5 too high), and the 12 solutes in cobalt by a factor of 1.6 on average (11 too low). The worst was a magnetic solute, too low by a factor of 4.9 in r²SCAN, but within a quarter in three other functionals. The main method differed from 6 less certain values, among them Ru's only two, by a factor of 2.3 on average. We found no measurement for Rh, Ir or a compound."], "members": [{"member": "C", "note": "Defects add very much in this crystal, as they do in semimetals. The value is only the slope at vanishing concentration, with the pure, cold crystal's Fermi level. A whole at.% would shift and blur the bands, and may add far less, as it may at room temperature. Its r²SCAN energy of formation is about 0.3 eV lower than in the small cell, and so may not have converged. In r²SCAN, PBEsol and LAK the program warns that the defect's disturbance fills the supercell.", "r²SCAN": 148.0, "PBEsol": 144.0, "RPBE": 87.2, "LAK": 155.0}, {"member": "N", "note": "Defects add very much in this crystal, as they do in semimetals. The value is only the slope at vanishing concentration, with the pure, cold crystal's Fermi level. A whole at.% would shift and blur the bands, and may add far less, as it may at room temperature. In r²SCAN, PBEsol and LAK the program warns that the defect's disturbance fills the supercell.", "r²SCAN": 142.0, "PBEsol": 140.0, "RPBE": 92.3, "LAK": 148.0}, {"member": "O", "note": "Defects add very much in this crystal, as they do in semimetals. The value is only the slope at vanishing concentration, with the pure, cold crystal's Fermi level. A whole at.% would shift and blur the bands, and may add far less, as it may at room temperature. Spin–orbit coupling, which these values lack, raises the small cell's by 32%.", "r²SCAN": 75.2, "PBEsol": 74.1, "RPBE": 83.2, "LAK": 77.4}, {"member": "Cl", "note": "Defects add very much in this crystal, as they do in semimetals. The value is only the slope at vanishing concentration, with the pure, cold crystal's Fermi level. A whole at.% would shift and blur the bands, and may add far less, as it may at room temperature. A host atom has moved 0.72 Å from its site, so the name says only how the defect began, and the method is less reliable for it. Its r²SCAN energy of formation is about 0.4 eV lower than in the small cell, and so may not have converged. In LAK the program warns that the defect's disturbance fills the supercell.", "r²SCAN": 157.0, "PBEsol": 156.0, "RPBE": 128.0, "LAK": 163.0}], "agreement": {"margin": 0.1, "all methods": {"on_each_member's_sign": {"agree": 4, "disagree": 0}, "on_each_pair's_order": {"agree": 5, "disagree": 1}}, "PBEsol against r²SCAN": {"on_each_member's_sign": {"agree": 4, "disagree": 0}, "on_each_pair's_order": {"agree": 6, "disagree": 0}, "mean_difference": -2.03, "mean_absolute_difference_as_percent_of_the_mean_size": 1.6, "mean_absolute_difference_in_changes_between_members_as_percent_of_their_mean_size": 3.9}, "RPBE against r²SCAN": {"on_each_member's_sign": {"agree": 4, "disagree": 0}, "on_each_pair's_order": {"agree": 5, "disagree": 1}, "mean_difference": -32.9, "mean_absolute_difference_as_percent_of_the_mean_size": 28.2, "mean_absolute_difference_in_changes_between_members_as_percent_of_their_mean_size": 90.3}, "LAK against r²SCAN": {"on_each_member's_sign": {"agree": 4, "disagree": 0}, "on_each_pair's_order": {"agree": 6, "disagree": 0}, "mean_difference": 5.3, "mean_absolute_difference_as_percent_of_the_mean_size": 4.1, "mean_absolute_difference_in_changes_between_members_as_percent_of_their_mean_size": 5.7}}}]}